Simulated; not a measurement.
{"material": "amorphous SiO₂/largely crystalline HfO₂ with an oxide layer of Nb", "family": "dipole layers between amorphous silica and largely crystalline hafnia", "design": {"dopant": "Nb", "codopant": null, "share": 50}, "added_cations_1e14_per_cm2": {"Nb": 7.26}, "method": "Learned potentials made this structure. NEP89 quenched the two films, and PET-MAD relaxed them, and then, with every mass set to 25 u, melted the middle of the stack at 5000 K, held it at 3200 K for 4.5 ps, cooled it to 1400 K in 9 ps and then to 100 K, and relaxed it. r²SCAN at 500 eV (PAW, Γ point, dipole correction) then relaxed it for up to 12 steps, towards 0.12 eV/Å. Atoms tagged 0 stayed where the potentials put them, and those tagged 2 moved as one body. The undoped stacks' and crystalline oxides' values were calculated beforehand in the DFT code, with the same PAW files. A threshold shift is the vacuum step of a blank, which is the same stack with a layer of HfO₂, less this stack's.", "check_against_measurements": "This method missed its check: for six elements, differences between mean shifts were 0.32 V off, where 0.25 was allowed and predicting no change gives 0.44. That supports a large change's direction, and not its size. The other quantities are unchecked. No measured shift was compared for Nb.", "limits": "There is no silicon channel, gate metal or fixed charge, and the layer was put at the interface by hand. The potentials have no explicit long-range electrostatics. PET-MAD's energies favour large dipoles more than r²SCAN's do, so it probably exaggerates differences between layers. The slab's free faces can set its gap. The melt's height is fixed by an assumed volume for each oxide, which the added thickness mostly repeats.", "note": "This is one small glass. Its step scatters from glass to glass by 0.6 to 1.2 V, depending on the layer, so only the mean of many is a prediction. A state's shares are as the DFT code divides it among the atoms, and another division would give other shares.", "zero_of_the_shifts": "The blank only adds HfO₂ to HfO₂, which should shift nothing, yet its vacuum step lies 0.26 ± 0.05 V from that of the stack with no layer, for an unknown cause. So the zero of these shifts is unsure by about that much, and those from the blank were mostly more negative than the measured ones. This layer's mean shift is negative from the blank and positive from the stack with no layer, so the calculation doesn't show which way it moves a threshold.", "threshold_shift_of_all_cells_V": {"mean": -0.194, "standard_error": 0.054, "cells": 128, "mean_from_the_stack_with_no_layer": 0.071}, "r2SCAN": {"vacuum_step_hafnia_less_silica_eV": -1.547, "slab_gap_eV": 3.556, "highest_filled_state_shares": {"O": 0.95, "Si": 0.0, "Hf": 0.04, "Nb": 0.01}, "lowest_empty_state_shares": {"O": 0.31, "Si": 0.01, "Hf": 0.01, "Nb": 0.66}, "threshold_shift_V": 0.456, "largest_force_left_eV_per_angstrom": 0.193, "dopants": {"Nb": {"effective_coordination_number": 4.54, "oxygen_bond_angstrom": 1.905, "share_of_its_oxygens_on_Si": 0.23, "share_of_its_oxygens_on_Hf": 0.65}}, "Si_O_Si_bridges": 44, "oxygens_on_one_Si": 8, "O_O_bonds": 0}, "structure_from_the_learned_potentials": {"cell_angstrom": [10.5, 10.5, 30.0], "elements": "O O O Si O O Si Si O O O O O O Si O O Si Si O O O Si O O Si Si Si Si O O O Si Si O O O O O O O O O Si O Si O O O O O O Si Si Si O Si O Si O Si O O Si O Si Si O O O O O O O Hf Hf O O O Hf O O O Hf O Hf Hf O O O O Hf O Hf O O Hf O Hf O Hf O O Hf O Hf O O O O O O Hf O O O O Hf Hf Hf O O O O O Hf O Hf O O O Hf Hf Hf O O Hf O Hf O O O O O Nb O O O O Nb O Nb Nb Nb O O O Nb O Nb O O O Nb O O O O O O O O", "tags": "0101010001001100011110011111000000101000011100110011001110000000111100112121111221111222211111112111122221221222211122112221111212112112212211211111111111111111111111111111", "positions_angstrom": [[1.491, 1.993, 8.933], [3.954, 2.08, 10.234], [9.067, 2.102, 5.427], [6.238, 9.329, 10.675], [9.126, 8.83, 7.585], [1.429, 7.096, 12.787], [10.117, 4.784, 8.309], [3.852, 3.66, 6.596], [1.049, 8.034, 7.651], [5.103, 8.31, 10.276], [8.272, 7.332, 5.584], [5.706, 0.946, 8.154], [7.227, 2.022, 9.998], [0.512, 10.113, 8.981], [5.2, 6.271, 7.21], [8.322, 10.027, 5.389], [3.523, 3.583, 8.156], [1.421, 0.595, 9.821], [3.509, 4.58, 11.912], [2.564, 4.126, 10.625], [9.629, 8.149, 12.533], [2.605, 4.09, 5.684], [10.39, 8.672, 8.587], [2.835, 10.4, 10.276], [10.026, 5.395, 12.404], [9.853, 1.194, 11.8], [8.956, 8.825, 11.249], [9.426, 4.391, 11.318], [1.323, 4.971, 6.058], [8.034, 4.657, 5.781], [4.728, 7.453, 6.205], [4.507, 6.543, 8.658], [7.152, 0.854, 8.905], [3.943, 8.838, 6.5], [2.656, 7.729, 10.431], [4.949, 4.838, 6.506], [10.126, 4.706, 9.895], [9.481, 3.463, 7.605], [6.614, 1.457, 5.708], [8.233, 0.871, 7.686], [0.058, 4.29, 5.319], [7.131, 9.842, 9.439], [3.489, 0.991, 12.699], [3.872, 7.883, 9.34], [1.112, 4.947, 7.686], [1.286, 8.006, 6.039], [0.863, 1.022, 11.285], [7.056, 2.342, 12.958], [4.82, 10.1, 6.074], [6.773, 6.34, 7.472], [9.539, 2.776, 11.623], [9.725, 8.116, 9.971], [9.26, 3.594, 5.988], [5.319, 1.043, 6.564], [2.812, 2.979, 9.456], [5.422, 0.119, 11.268], [3.924, 0.742, 11.15], [9.29, 6.03, 7.669], [9.034, 8.709, 5.96], [0.013, 8.662, 5.311], [8.076, 6.075, 6.588], [2.578, 8.879, 5.65], [1.52, 6.485, 5.561], [8.101, 0.973, 6.063], [7.364, 8.567, 11.542], [2.808, 7.493, 12.074], [10.369, 6.83, 13.137], [2.833, 8.159, 18.867], [3.565, 8.89, 8.079], [4.25, 2.17, 6.168], [1.622, 10.397, 14.852], [9.068, 10.465, 11.09], [6.987, 5.272, 23.983], [9.061, 4.998, 16.737], [4.275, 5.509, 24.083], [0.009, 6.41, 16.596], [1.013, 5.497, 18.398], [1.959, 2.638, 18.226], [3.443, 9.466, 16.181], [4.392, 1.606, 24.122], [8.299, 0.157, 24.125], [8.959, 2.011, 15.86], [7.265, 5.08, 14.881], [8.335, 7.328, 20.483], [2.49, 7.147, 21.084], [7.056, 7.199, 23.296], [1.493, 3.465, 22.514], [5.353, 7.222, 24.516], [0.073, 3.389, 24.102], [6.496, 5.389, 17.364], [4.604, 0.754, 17.948], [2.769, 4.389, 18.746], [8.05, 8.873, 19.407], [8.085, 1.873, 19.815], [8.398, 1.29, 21.783], [5.95, 7.75, 16.02], [9.649, 8.98, 23.918], [10.456, 7.063, 20.626], [8.831, 9.545, 17.771], [7.186, 10.257, 17.031], [1.004, 1.418, 19.488], [8.115, 7.957, 24.689], [8.402, 6.082, 22.152], [9.265, 5.009, 23.677], [5.782, 1.856, 22.689], [4.374, 7.474, 20.197], [2.806, 2.016, 23.041], [4.985, 5.296, 22.268], [0.176, 8.247, 18.17], [2.421, 4.922, 23.52], [3.07, 10.398, 24.282], [8.574, 8.913, 22.208], [6.477, 3.778, 22.535], [3.659, 9.564, 21.765], [6.322, 0.708, 20.459], [4.692, 3.388, 18.764], [10.348, 6.669, 24.162], [4.264, 8.836, 23.752], [4.479, 0.231, 19.961], [6.252, 4.834, 19.238], [4.722, 3.556, 24.597], [5.583, 10.417, 24.243], [8.11, 3.196, 23.581], [1.881, 4.073, 20.563], [8.544, 5.624, 19.403], [10.339, 4.928, 19.951], [1.591, 7.607, 16.146], [9.476, 1.701, 23.459], [2.879, 4.078, 13.333], [0.297, 0.251, 24.07], [5.11, 8.99, 19.039], [5.407, 9.494, 16.885], [6.919, 0.016, 22.617], [7.782, 3.536, 16.359], [9.452, 0.699, 18.866], [2.968, 7.249, 23.978], [1.778, 0.12, 22.549], [7.068, 3.642, 20.709], [1.385, 6.727, 22.771], [5.89, 8.67, 22.349], [0.507, 1.711, 21.937], [0.099, 4.974, 22.086], [0.927, 8.696, 22.885], [7.426, 3.079, 18.297], [2.333, 3.707, 15.093], [2.803, 1.199, 20.464], [9.941, 6.751, 14.662], [5.23, 10.319, 14.854], [1.579, 10.492, 18.142], [7.307, 6.468, 16.076], [9.656, 0.758, 13.347], [3.549, 10.265, 14.197], [1.595, 9.364, 16.622], [10.303, 1.054, 15.032], [4.99, 3.958, 11.752], [3.739, 6.165, 12.096], [6.349, 6.678, 20.324], [4.444, 2.431, 16.993], [5.926, 2.709, 16.041], [1.239, 8.309, 19.771], [3.331, 1.909, 15.523], [8.687, 7.619, 16.772], [1.197, 4.988, 15.611], [6.662, 3.129, 11.493], [0.901, 2.502, 14.754], [9.891, 2.99, 19.85], [3.421, 8.737, 12.991], [0.944, 9.931, 20.632], [3.453, 4.197, 16.649], [7.821, 4.612, 11.215], [4.279, 5.77, 19.227], [10.176, 10.023, 16.209]]}, "structure_after_r2SCAN": {"cell_angstrom": [10.5, 10.5, 30.0], "elements": "O O O Si O O Si Si O O O O O O Si O O Si Si O O O Si O O Si Si Si Si O O O Si Si O O O O O O O O O Si O Si O O O O O O Si Si Si O Si O Si O Si O O Si O Si Si O O O O O O O Hf Hf O O O Hf O O O Hf O Hf Hf O O O O Hf O Hf O O Hf O Hf O Hf O O Hf O Hf O O O O O O Hf O O O O Hf Hf Hf O O O O O Hf O Hf O O O Hf Hf Hf O O Hf O Hf O O O O O Nb O O O O Nb O Nb Nb Nb O O O Nb O Nb O O O Nb O O O O O O O O", "tags": "0101010001001100011110011111000000101000011100110011001110000000111100112121111221111222211111112111122221221222211122112221111212112112212211211111111111111111111111111111", "positions_angstrom": [[1.491, 1.993, 8.933], [3.932, 2.066, 10.227], [9.067, 2.102, 5.427], [6.268, 9.301, 10.636], [9.126, 8.83, 7.585], [1.469, 7.192, 12.825], [10.117, 4.784, 8.309], [3.852, 3.66, 6.596], [1.049, 8.034, 7.651], [5.124, 8.296, 10.238], [8.272, 7.332, 5.584], [5.706, 0.946, 8.154], [7.289, 2.049, 9.953], [0.493, 10.118, 8.987], [5.2, 6.271, 7.21], [8.322, 10.027, 5.389], [3.523, 3.583, 8.156], [1.429, 0.589, 9.812], [3.633, 4.549, 11.766], [2.566, 4.133, 10.578], [9.578, 7.937, 12.515], [2.605, 4.09, 5.684], [10.39, 8.672, 8.587], [2.838, 10.373, 10.242], [10.313, 5.246, 12.389], [9.873, 1.119, 11.824], [8.964, 8.72, 11.257], [9.536, 4.324, 11.344], [1.323, 4.971, 6.058], [8.034, 4.657, 5.781], [4.728, 7.453, 6.205], [4.507, 6.543, 8.658], [7.152, 0.854, 8.905], [3.943, 8.838, 6.5], [2.668, 7.7, 10.427], [4.949, 4.838, 6.506], [10.161, 4.63, 9.887], [9.481, 3.463, 7.605], [6.614, 1.457, 5.708], [8.233, 0.871, 7.686], [0.058, 4.29, 5.319], [7.18, 9.838, 9.424], [3.585, 0.906, 12.656], [3.872, 7.879, 9.332], [1.112, 4.947, 7.686], [1.286, 8.006, 6.039], [0.877, 1.017, 11.279], [6.884, 2.318, 12.887], [4.82, 10.1, 6.074], [6.773, 6.34, 7.472], [9.483, 2.694, 11.643], [9.751, 8.071, 9.962], [9.26, 3.594, 5.988], [5.319, 1.043, 6.564], [2.806, 2.966, 9.44], [5.462, 0.108, 11.176], [3.953, 0.705, 11.1], [9.29, 6.03, 7.669], [9.034, 8.709, 5.96], [0.013, 8.662, 5.311], [8.076, 6.075, 6.588], [2.578, 8.879, 5.65], [1.52, 6.485, 5.561], [8.101, 0.973, 6.063], [7.364, 8.512, 11.514], [2.861, 7.475, 12.066], [10.456, 6.706, 13.117], [3.272, 7.88, 18.672], [3.565, 8.89, 8.079], [4.25, 2.17, 6.168], [1.964, 10.102, 14.764], [9.111, 10.361, 11.149], [7.43, 4.807, 23.73], [9.564, 4.577, 16.487], [4.717, 5.044, 23.83], [0.428, 6.053, 16.547], [1.464, 5.12, 18.202], [2.348, 2.275, 17.987], [3.835, 9.051, 15.955], [4.834, 1.142, 23.869], [8.741, -0.307, 23.872], [9.521, 1.647, 15.99], [7.787, 4.601, 14.62], [8.769, 6.906, 20.236], [2.937, 6.645, 20.802], [7.499, 6.735, 23.043], [1.935, 3.0, 22.261], [5.796, 6.757, 24.263], [0.515, 2.925, 23.849], [7.058, 5.04, 17.051], [5.02, 0.334, 17.666], [3.214, 3.984, 18.525], [8.505, 8.53, 19.286], [8.484, 1.456, 19.579], [8.824, 0.837, 21.529], [6.55, 7.381, 15.652], [10.092, 8.515, 23.665], [10.887, 6.612, 20.416], [9.228, 9.144, 17.604], [7.595, 9.861, 16.858], [1.405, 1.044, 19.27], [8.558, 7.493, 24.436], [8.844, 5.618, 21.899], [9.708, 4.544, 23.424], [6.225, 1.391, 22.436], [4.85, 7.052, 19.919], [3.248, 1.551, 22.788], [5.428, 4.832, 22.015], [0.685, 7.871, 17.986], [2.863, 4.457, 23.267], [3.512, 9.934, 24.029], [9.017, 8.448, 21.954], [6.919, 3.313, 22.282], [4.075, 9.083, 21.5], [6.72, 0.284, 20.17], [5.131, 2.982, 18.489], [10.791, 6.204, 23.909], [4.707, 8.371, 23.499], [4.897, -0.229, 19.65], [6.75, 4.439, 18.919], [5.165, 3.092, 24.344], [6.025, 9.952, 23.99], [8.552, 2.732, 23.328], [2.327, 3.623, 20.32], [8.998, 5.188, 19.158], [10.77, 4.494, 19.74], [1.917, 7.207, 15.86], [9.919, 1.236, 23.206], [3.256, 3.812, 13.169], [0.74, -0.213, 23.817], [5.592, 8.525, 18.729], [5.856, 9.046, 16.562], [7.361, -0.448, 22.364], [8.228, 3.174, 16.146], [9.88, 0.298, 18.666], [3.411, 6.785, 23.725], [2.221, -0.345, 22.296], [7.484, 3.234, 20.453], [1.827, 6.262, 22.518], [6.332, 8.206, 22.096], [0.947, 1.258, 21.679], [0.544, 4.51, 21.842], [1.369, 8.231, 22.632], [7.842, 2.709, 18.077], [2.665, 3.381, 14.887], [3.24, 0.756, 20.172], [9.953, 6.529, 14.637], [5.621, 10.06, 14.692], [1.945, 10.194, 17.848], [7.921, 6.097, 15.703], [9.725, 0.684, 13.375], [3.888, 10.18, 14.129], [1.985, 8.956, 16.445], [10.682, 0.688, 14.948], [5.131, 4.112, 11.346], [3.726, 6.113, 12.103], [6.803, 6.255, 20.067], [4.882, 2.031, 16.761], [6.371, 2.296, 15.832], [1.694, 7.875, 19.623], [3.727, 1.519, 15.281], [9.097, 7.145, 16.876], [1.543, 4.684, 15.353], [6.77, 3.195, 11.423], [1.27, 2.141, 14.558], [10.295, 2.576, 19.649], [3.611, 8.679, 12.885], [1.358, 9.522, 20.389], [3.828, 3.786, 16.416], [7.965, 4.689, 11.332], [4.742, 5.391, 18.894], [10.522, 9.534, 15.979]]}, "run_times": ["melt and quench of 2 cells with the learned potential PET-MAD, 64 runs (172 atoms): 2,460 to 5,323 s each on 4 vCPUs (AMD EPYC, Intel Xeon).", "r²SCAN relaxation, 128 runs (172 atoms): 103 to 619 s each on 16 vCPUs (AMD EPYC, Intel Xeon).", "HSE06 single point, 4 runs (172 atoms): 422 to 573 s each on 16 vCPUs (AMD EPYC)."]}